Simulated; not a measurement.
{"formula": "YS", "space_group": "Fm-3m", "property": "relaxed structure and ground state", "method": {"name": "revPBE", "program": "dft", "in_general": "The crystal is relaxed with density functional theory in a plane-wave PAW code, using revPBE, a GGA functional, with spin. DFT starts from a learned potential's guess (PET-MAD or PET-OMat) where that lies near the starting structure, and from the starting structure too where the guess goes far. A few collinear magnetic orders are tried wherever a moment survives, and the relaxation keeps the starting symmetry unless such an order lowers it. All this is at 0 K, for perfectly ordered crystals, without zero-point energy, spin–orbit coupling, a Hubbard U or long-range dispersion forces."}, "structure": {"cell": {"a": 5.562}, "sites": [["Y", "4a", 0, 0, 0], ["S", "4b", 0.5, 0.5, 0.5]], "relaxed_in": "revPBE", "starting_structure": "a measured one from the Crystallography Open Database", "before_relaxation": {"space_group": "Fm-3m", "cell": {"a": 5.487}, "sites": [["Y", "4a", 0, 0, 0], ["S", "4b", 0.5, 0.5, 0.5]]}}, "values": {"volume_Å3_per_atom": 21.51, "density_g_per_cm3": 4.67, "formation_energy_eV_per_atom": -1.93, "band_gap_eV": 0.0, "magnetic_order": "none"}, "measured": ["Measured at an unlisted temperature: a = 5.487 Å (High Temperature Science 2, 398, 1970; COD 1539528). The relaxed volume is 4.2% larger."], "notes_on_the_results": {"notes": ["Relaxed YS: space group Fm-3m, 2 atoms in the primitive cell, 21.51 Å³ per atom, 4.67 g/cm³", "Neighbours: Y has 6 S at 2.78 Å [YS₆ octahedron]. S has 6 Y at 2.78 Å. The shortest Y–Y distance is 3.93 Å.", "Formation energy: −1.930 eV per atom, from hcp Y (space group P6_3/mmc) and orthorhombic S₈ (space group Fddd).", "Magnetism: no moments. No lower state came from starting with parallel spins.", "Band gap (revPBE): none, so it is a metal. The density of states at the Fermi level, averaged over about 0.1 eV, is 0.48 per eV per atom."]}, "run_times": {"this_calculation": ["revPBE single point, 4 runs (2 atoms): from 1 s (6×6×6 k-mesh, spin-polarised) to 3 s (11×11×11 k-mesh, spin-polarised, light settings) on 4 vCPUs, summing to 7 s.", "revPBE relaxation, 2 runs (2 atoms, 4 steps): 5 s (13×13×13 k-mesh) and 8 s (17×17×17 k-mesh) on 4 vCPUs.", "revPBE single point with band energies (2 atoms, 1,024 k-points, bands at 177 k-points): 3 s on 4 vCPUs (Intel Xeon).", "Together these used 92 vCPU-seconds."]}}